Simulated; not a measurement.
{"material": "amorphous SiO₂/largely crystalline HfO₂ with an oxide layer of 75% Ba and 25% Tb", "family": "dipole layers between amorphous silica and largely crystalline hafnia", "design": {"dopant": "Tb", "codopant": "Ba", "share": 75}, "added_cations_1e14_per_cm2": {"Ba": 5.44, "Tb": 1.81}, "method": "Learned potentials made this structure. NEP89 quenched the two films, and PET-MAD relaxed them, and then, with every mass set to 25 u, melted the middle of the stack at 5000 K, held it at 3200 K for 4.5 ps, cooled it to 1400 K in 9 ps and then to 100 K, and relaxed it. r²SCAN in our DFT code at 500 eV (PAW, Γ point, dipole correction) then relaxed it for up to 12 steps, towards 0.12 eV/Å. Atoms tagged 0 stayed where the potentials put them, and those tagged 2 moved as one body. The undoped stacks' and crystalline oxides' values were calculated beforehand in our DFT code, with the same PAW files. A threshold shift is the vacuum step of a blank, which is the same stack with a layer of HfO₂, less this stack's. The learned potential is poor for open 4f shells, so it melted Y in place of Tb, and only the DFT relaxation tells the two apart. There Tb is trivalent, with its 4f electrons held in the core, so their levels are left out of the gap.", "check_against_measurements": "This method missed its check: for six elements, differences between mean shifts were 0.32 V off, where 0.25 was allowed and predicting no change gives 0.44. That supports a large change's direction, and not its size. The other quantities are unchecked. No measured shift was compared for Ba. No measured shift was compared for Tb.", "limits": "There is no silicon channel, gate metal or fixed charge, and the layer was put at the interface by hand. The potentials have no explicit long-range electrostatics. PET-MAD's energies favour large dipoles more than r²SCAN's do, so it probably exaggerates differences between layers. The slab's free faces can set its gap. The melt's height is fixed by an assumed volume for each oxide, which the added thickness mostly repeats.", "note": "This is one small glass. Its step scatters from glass to glass by 0.6 to 1.2 V, depending on the layer, so only the mean of many is a prediction. A state's shares are as our DFT code divides it among the atoms, and another division would give other shares.", "caution": "Some of these results are doubtful; see the notes after them.", "zero_of_the_shifts": "The blank only adds HfO₂ to HfO₂, which should shift nothing, yet its vacuum step lies 0.26 ± 0.05 V from that of the stack with no layer, for an unknown cause. So the zero of these shifts is unsure by about that much, and those from the blank were mostly more negative than the measured ones.", "threshold_shift_of_all_cells_V": {"mean": -1.059, "standard_error": 0.084, "cells": 127, "mean_from_the_stack_with_no_layer": -0.798}, "r2SCAN": {"vacuum_step_hafnia_less_silica_eV": -0.38, "slab_gap_eV": 4.13, "highest_filled_state_shares": {"O": 0.95, "Si": 0.0, "Hf": 0.04, "Ba": 0.01, "Tb": 0.0}, "lowest_empty_state_shares": {"O": 0.6, "Si": 0.07, "Hf": 0.19, "Ba": 0.1, "Tb": 0.04}, "threshold_shift_V": -1.547, "largest_force_left_eV_per_angstrom": 0.109, "dopants": {"Ba": {"effective_coordination_number": 6.16, "oxygen_bond_angstrom": 2.738, "share_of_its_oxygens_on_Si": 0.63, "share_of_its_oxygens_on_Hf": 0.53}, "Tb": {"effective_coordination_number": 4.08, "oxygen_bond_angstrom": 2.209, "share_of_its_oxygens_on_Si": 0.75, "share_of_its_oxygens_on_Hf": 0.12}}, "Si_O_Si_bridges": 39, "oxygens_on_one_Si": 18, "O_O_bonds": 0}, "structure_from_the_learned_potentials": {"cell_angstrom": [10.5, 10.5, 30.0], "elements": "O O O O Si O O Si Si Si O O Si O O O O Si Si O O O O O Si Si O Si O O O O O Si Si Si O Si Si Si Si O O O O O O Si O O O O O O O O O O Si Si Si O O Si O O Si O O O Si O O O O O Hf O O Hf O O O O Hf O O O O O O O Hf O Hf O Hf O O Hf O O Hf Hf Hf Hf O Hf Hf O O Hf O O Hf O O O O O O Hf Hf O Hf O O O O O Hf Hf Hf O O Hf O Hf O O Hf O O O Ba O Ba O O O Ba Ba O Ba O O Ba O O Tb Tb", "tags": "10110100000110001001000101100101011111111000110110010101111011101001000121111222212212211111221112221112111221121212212121112112121222221221122211111111111111111", "positions_angstrom": [[2.87, 6.994, 10.177], [8.428, 9.501, 7.579], [1.315, 2.495, 9.714], [0.524, 5.556, 10.704], [6.46, 1.243, 6.103], [6.7, 0.987, 16.928], [7.334, 5.438, 5.82], [0.918, 10.482, 6.617], [5.293, 10.36, 8.348], [8.407, 6.592, 6.278], [3.147, 2.494, 6.186], [8.317, 2.238, 18.638], [6.933, 8.032, 11.398], [2.041, 4.934, 6.156], [6.105, 4.55, 8.07], [6.341, 0.931, 7.695], [5.234, 0.111, 9.945], [0.314, 2.493, 8.43], [7.405, 8.448, 8.275], [1.46, 10.473, 10.233], [0.814, 1.424, 7.34], [8.409, 8.034, 5.448], [5.873, 8.886, 7.886], [4.838, 5.199, 10.28], [0.693, 5.272, 7.024], [6.636, 0.254, 13.164], [5.621, 1.292, 12.262], [3.574, 0.929, 6.231], [9.287, 2.164, 8.823], [5.225, 2.733, 9.923], [3.861, 0.274, 7.707], [5.692, 10.248, 14.406], [2.281, 0.068, 5.719], [0.447, 9.519, 9.371], [2.199, 5.757, 13.481], [0.602, 6.623, 17.127], [3.512, 5.958, 12.438], [1.27, 6.599, 9.8], [9.013, 1.201, 10.113], [8.125, 1.682, 17.042], [4.348, 9.837, 15.259], [7.872, 6.982, 7.77], [10.147, 10.115, 5.668], [5.003, 0.852, 5.433], [6.858, 9.44, 12.232], [0.545, 8.069, 10.047], [0.218, 3.897, 7.689], [5.878, 1.444, 10.654], [2.102, 1.407, 12.229], [9.927, 5.966, 6.253], [1.153, 6.205, 8.252], [5.289, 7.564, 11.289], [7.592, 0.254, 5.442], [3.525, 8.65, 14.494], [3.555, 4.084, 8.197], [7.491, 1.389, 10.518], [1.329, 4.436, 13.213], [8.914, 4.443, 13.695], [1.18, 1.449, 10.961], [6.264, 4.364, 6.438], [4.152, 6.414, 11.043], [10.049, 1.59, 11.357], [9.368, 0.596, 17.019], [4.898, 4.13, 9.11], [9.513, 10.207, 9.71], [6.743, 2.852, 5.988], [3.355, 4.049, 6.571], [9.836, 7.66, 16.852], [0.94, 9.397, 7.821], [4.732, 4.597, 5.882], [8.635, 9.6, 5.97], [7.395, 8.43, 9.877], [4.51, 9.549, 22.752], [6.112, 3.93, 19.355], [0.32, 9.545, 18.862], [0.779, 2.166, 18.561], [1.355, 6.107, 20.541], [7.279, 0.802, 24.511], [1.981, 9.547, 22.546], [0.739, 2.549, 24.134], [7.279, 7.805, 24.523], [0.363, 5.103, 16.56], [7.279, 4.298, 24.518], [4.836, 4.303, 24.56], [1.738, 2.541, 20.501], [4.836, 7.797, 24.563], [4.515, 2.551, 22.747], [0.359, 7.884, 20.776], [8.472, 0.867, 20.894], [3.158, 3.476, 17.735], [2.879, 9.377, 18.747], [0.552, 0.84, 20.726], [5.984, 2.55, 24.14], [9.758, 9.548, 22.754], [4.239, 4.693, 19.051], [2.0, 7.305, 16.727], [7.242, 2.593, 20.369], [4.837, 0.802, 24.563], [7.23, 6.058, 22.562], [5.983, 9.549, 24.144], [0.703, 4.239, 20.597], [5.642, 8.908, 19.368], [9.74, 0.733, 19.183], [0.734, 6.05, 24.136], [1.266, 3.383, 17.048], [1.782, 9.615, 20.432], [8.231, 4.324, 20.942], [3.396, 7.799, 23.031], [5.979, 6.05, 24.144], [0.308, 6.401, 18.743], [8.489, 2.872, 16.023], [8.643, 7.801, 23.045], [5.228, 6.283, 20.124], [7.229, 9.551, 22.558], [7.146, 5.953, 20.338], [4.513, 6.051, 22.744], [10.091, 4.303, 24.565], [8.126, 7.787, 20.889], [2.032, 7.803, 24.51], [5.986, 1.029, 20.31], [9.759, 6.053, 22.75], [4.06, 7.756, 19.051], [6.965, 9.783, 20.487], [3.052, 0.824, 20.822], [3.399, 4.301, 23.028], [3.092, 5.526, 14.844], [3.375, 3.912, 20.732], [1.986, 2.552, 22.546], [7.995, 6.538, 18.657], [2.033, 4.296, 24.503], [4.169, 6.981, 15.779], [3.401, 0.8, 23.029], [8.647, 4.302, 23.043], [10.092, 0.801, 24.563], [9.762, 2.553, 22.751], [0.738, 9.547, 24.135], [3.066, 7.922, 20.907], [8.649, 0.801, 23.04], [2.032, 0.797, 24.499], [8.293, 9.632, 18.985], [9.476, 7.91, 19.219], [1.983, 6.056, 22.55], [10.09, 7.798, 24.567], [7.234, 2.555, 22.556], [7.887, 5.345, 16.119], [7.968, 0.962, 13.657], [1.209, 9.798, 16.413], [6.009, 6.861, 15.272], [4.63, 6.278, 17.614], [1.224, 7.053, 13.29], [2.746, 9.093, 12.16], [3.277, 2.761, 13.982], [3.454, 0.628, 15.55], [7.358, 8.997, 16.474], [7.984, 7.02, 12.019], [4.72, 9.015, 16.632], [4.469, 0.888, 18.248], [1.002, 2.358, 15.449], [2.75, 6.058, 19.193], [9.541, 2.544, 14.11], [9.885, 5.902, 12.485]]}, "structure_after_r2SCAN": {"cell_angstrom": [10.5, 10.5, 30.0], "elements": "O O O O Si O O Si Si Si O O Si O O O O Si Si O O O O O Si Si O Si O O O O O Si Si Si O Si Si Si Si O O O O O O Si O O O O O O O O O O Si Si Si O O Si O O Si O O O Si O O O O O Hf O O Hf O O O O Hf O O O O O O O Hf O Hf O Hf O O Hf O O Hf Hf Hf Hf O Hf Hf O O Hf O O Hf O O O O O O Hf Hf O Hf O O O O O Hf Hf Hf O O Hf O Hf O O Hf O O O Ba O Ba O O O Ba Ba O Ba O O Ba O O Tb Tb", "tags": "10110100000110001001000101100101011111111000110110010101111011101001000121111222212212211111221112221112111221121212212121112112121222221221122211111111111111111", "positions_angstrom": [[2.863, 6.986, 10.15], [8.428, 9.501, 7.579], [1.306, 2.511, 9.716], [0.503, 5.555, 10.687], [6.46, 1.243, 6.103], [6.365, 1.34, 16.933], [7.334, 5.438, 5.82], [0.918, 10.482, 6.617], [5.293, 10.36, 8.348], [8.407, 6.592, 6.278], [3.147, 2.494, 6.186], [7.971, 2.6, 18.665], [6.885, 8.116, 11.409], [2.041, 4.934, 6.156], [6.105, 4.55, 8.07], [6.341, 0.931, 7.695], [5.21, 0.117, 9.942], [0.314, 2.493, 8.43], [7.405, 8.448, 8.275], [1.46, 10.496, 10.233], [0.814, 1.424, 7.34], [8.409, 8.034, 5.448], [5.873, 8.886, 7.886], [4.826, 5.198, 10.285], [0.693, 5.272, 7.024], [6.507, 0.34, 13.191], [5.583, 1.379, 12.226], [3.574, 0.929, 6.231], [9.287, 2.164, 8.823], [5.23, 2.733, 9.886], [3.861, 0.274, 7.707], [5.474, 10.431, 14.395], [2.281, 0.068, 5.719], [0.457, 9.527, 9.378], [2.172, 5.951, 13.465], [0.354, 6.986, 17.152], [3.519, 6.027, 12.444], [1.262, 6.602, 9.802], [9.014, 1.191, 10.104], [7.777, 2.052, 17.084], [4.131, 10.109, 15.309], [7.872, 6.982, 7.77], [10.147, 10.115, 5.668], [5.003, 0.852, 5.433], [6.716, 9.513, 12.262], [0.546, 8.073, 10.035], [0.218, 3.897, 7.689], [5.873, 1.455, 10.63], [2.102, 1.459, 12.229], [9.927, 5.966, 6.253], [1.153, 6.205, 8.252], [5.27, 7.6, 11.237], [7.592, 0.254, 5.442], [3.285, 8.938, 14.551], [3.555, 4.084, 8.197], [7.48, 1.355, 10.488], [1.291, 4.633, 13.241], [8.856, 4.603, 13.698], [1.165, 1.472, 10.971], [6.264, 4.364, 6.438], [4.143, 6.433, 11.026], [10.036, 1.58, 11.346], [9.043, 0.992, 17.025], [4.898, 4.13, 9.11], [9.515, 10.2, 9.695], [6.743, 2.852, 5.988], [3.355, 4.049, 6.571], [9.603, 7.989, 16.756], [0.94, 9.397, 7.821], [4.732, 4.597, 5.882], [8.635, 9.6, 5.97], [7.387, 8.484, 9.883], [4.124, 9.932, 22.801], [5.765, 4.259, 19.398], [-0.017, 9.918, 18.9], [0.458, 2.552, 18.598], [1.016, 6.473, 20.583], [6.893, 1.185, 24.561], [1.595, 9.93, 22.595], [0.353, 2.932, 24.184], [6.893, 8.188, 24.573], [0.158, 5.442, 16.618], [6.893, 4.681, 24.567], [4.45, 4.686, 24.61], [1.385, 2.924, 20.553], [4.45, 8.18, 24.612], [4.128, 2.934, 22.796], [0.0, 8.246, 20.84], [8.135, 1.248, 20.931], [2.902, 3.793, 17.788], [2.547, 9.748, 18.778], [0.199, 1.222, 20.761], [5.598, 2.932, 24.19], [9.372, 9.931, 22.804], [3.926, 5.053, 19.123], [1.77, 7.649, 16.778], [6.905, 2.965, 20.423], [4.451, 1.184, 24.612], [6.844, 6.441, 22.612], [5.597, 9.932, 24.193], [0.342, 4.62, 20.632], [5.29, 9.271, 19.464], [9.409, 1.11, 19.218], [0.348, 6.432, 24.186], [1.042, 3.714, 17.092], [1.445, 9.998, 20.474], [7.871, 4.704, 20.992], [3.01, 8.182, 23.081], [5.592, 6.433, 24.193], [0.003, 6.823, 18.761], [8.119, 3.231, 16.04], [8.257, 8.184, 23.094], [4.898, 6.635, 20.184], [6.843, 9.934, 22.608], [6.819, 6.338, 20.378], [4.127, 6.434, 22.793], [9.705, 4.686, 24.614], [7.78, 8.169, 20.937], [1.646, 8.185, 24.559], [5.655, 1.401, 20.355], [9.373, 6.436, 22.8], [3.719, 8.115, 19.104], [6.629, 10.162, 20.535], [2.696, 1.199, 20.864], [3.013, 4.683, 23.078], [2.979, 5.794, 14.876], [3.012, 4.29, 20.79], [1.6, 2.935, 22.595], [7.694, 6.917, 18.697], [1.646, 4.679, 24.552], [3.959, 7.286, 15.843], [3.015, 1.182, 23.078], [8.261, 4.684, 23.093], [9.706, 1.184, 24.613], [9.376, 2.936, 22.8], [0.352, 9.93, 24.185], [2.713, 8.304, 20.945], [8.263, 1.184, 23.09], [1.646, 1.18, 24.549], [7.96, 10.005, 19.019], [9.144, 8.289, 19.295], [1.597, 6.439, 22.599], [9.704, 8.18, 24.617], [6.848, 2.938, 22.606], [7.774, 5.755, 16.052], [7.839, 1.004, 13.747], [0.958, 10.14, 16.467], [5.791, 7.158, 15.318], [4.326, 6.61, 17.687], [1.233, 7.243, 13.161], [2.882, 9.202, 12.106], [3.14, 2.958, 14.003], [3.273, 0.919, 15.604], [7.148, 9.358, 16.492], [7.939, 7.141, 12.071], [4.51, 9.309, 16.684], [4.161, 1.239, 18.306], [0.788, 2.628, 15.525], [2.424, 6.413, 19.251], [9.315, 2.69, 14.282], [9.874, 6.026, 12.474]]}, "notes_on_the_results": {"known_limit": "Where our DFT code holds a lanthanide's 4f shell in the core, it uses pslibrary's PAW files with an added f projector. That projector was set by agreement with VASP, so a repeat in VASP isn't wholly independent. "}, "run_times": ["melt and quench of 2 cells with the learned potential PET-MAD, 64 runs (161 atoms): 2,252 to 5,806 s each on 4 vCPUs (AMD EPYC, Intel Xeon).", "r²SCAN relaxation in our DFT code, 127 runs (161 atoms): 147 to 1,047 s each on 16 vCPUs (AMD EPYC, Intel Xeon).", "HSE06 single point in our DFT code, 4 runs (161 atoms): 501 to 868 s each on 16 vCPUs (AMD EPYC, Intel Xeon)."]}